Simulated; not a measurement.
{"formula": "CoIn2Te4", "space_group": "I-42m", "property": "orbital make-up of the electronic states", "method": {"name": "r²SCAN+rVV10, with Löwdin's projections of the states", "program": "our DFT code", "known_error": "In our tests on 61 crystals, our DFT code and VASP agreed within 0.05 eV on a centre and 1 point on a share nine times in ten, but another choice of orbitals often changes a share by 10 to 60% of itself, and typically moves a centre by 0.1 eV, or by 0.3 for an early metal's d and 0.7 for a metal's p."}, "notes": ["Our DFT code projects the states on free atoms' orbitals, made orthogonal by Löwdin's method, and our own script averages over energy, so counts and shares are approximate.", "A shell's centre is the mean energy of the middle 80% of its filled states, over all its element's atoms, and its marks are the means around their 10% and 90% points. Its count includes its share of the bonds, so a formally empty shell has one too.", "Energies are from the valence-band top, and states are counted down to −12 eV, or −17 for In 5s, In 5p, Te 5s and Te 5p. A shell may have gaps between its marks, so its centre is a mean and needn't be a level. Weight in a distant band can pull a mark far out, and the centre too.", "The shares of the highest filled and the lowest empty state are means over any states that are degenerate with them. Those within 0.3 eV can differ, since a flatter band nearby can outweigh that state.", "The rest of the states lies in shells that aren't named, such as most elements' outer s, or in no orbital, as between the atoms. Most metals' empty p shells aren't projected on, so their neighbours' counts and shares take in part of that weight.", "These states are calculated without spin–orbit coupling, which would split In 5p and Te 5p.", "The remaining notes are on the crystal's structure and ground state.", "Without a U, the gap in r²SCAN+rVV10 of a compound with moments on an open d shell can be several times too narrow.", "r²SCAN+rVV10 can choose the wrong magnetic order, or give one to a crystal that really has none.", "r²SCAN puts the magnetic metals Cr, Fe and Co too low in energy beside many of their compounds, so this crystal's energy above the hull may be too high."], "structure": {"cell": {"a": 6.189, "c": 12.114}, "sites": [["Co", "2a", 0, 0, 0], ["In", "4d", 0, 0.5, 0.25], ["Te", "8i", 0.2417, 0.2417, 0.3949]], "relaxed_in": "r²SCAN+rVV10", "starting_structure": "a calculated one from the Alexandria database"}, "values": {"filled_shells": {"Co 3d": {"electrons_per_atom": 7.6, "centre_eV": -2.41, "lower_mark_eV": -3.8, "upper_mark_eV": -0.6}, "In 5s": {"electrons_per_atom": 1.1, "centre_eV": -5.85, "lower_mark_eV": -11.2, "upper_mark_eV": -3.2}, "In 5p": {"electrons_per_atom": 1.7, "centre_eV": null, "lower_mark_eV": null, "upper_mark_eV": -1.1}, "Te 5s": {"electrons_per_atom": 1.7, "centre_eV": -10.8, "lower_mark_eV": -11.5, "upper_mark_eV": -7.3}, "Te 5p": {"electrons_per_atom": 4.4, "centre_eV": -2.22, "lower_mark_eV": -4.7, "upper_mark_eV": -0.5}}, "shares_within_0.3_eV_of_the_valence_band_top_percent": {"Te 5p": 70, "Co 3d": 21, "In 5p": 4, "Te 5s": 2, "In 5s": 1, "the rest": 2}, "shares_within_0.3_eV_of_the_conduction_band_bottom_percent": {"Co 3d": 61, "Te 5p": 19, "In 5s": 8, "In 5p": 5, "Te 5s": 2, "the rest": 5}, "shares_of_the_highest_filled_state_percent": {"Te 5p": 78, "Co 3d": 11, "In 5p": 5, "Te 5s": 4, "In 5s": 1, "the rest": 2}, "shares_of_the_lowest_empty_state_percent": {"Co 3d": 31, "Te 5p": 28, "In 5s": 27, "In 5p": 5, "Te 5s": 4, "the rest": 5}}, "ground_state": {"method": "r²SCAN+rVV10", "program": "our DFT code", "energy_above_hull_meV_per_atom": 43, "magnetic_order": "antiferromagnetic"}, "notes_on_the_results": {"notes": ["Part of In 5p lies far down, among the s bands, which pull its lower mark down to −10.9 eV, and can pull its centre too, which comes out at −4.29 eV, so neither is given as a value."]}, "run_times": {"this_property": ["Our DFT code, r²SCAN+rVV10 single point with density of states (14 atoms, 6×6×6 k-mesh, 10×10×10 k-mesh for the density of states, spin-polarised): 6.4 min on 16 vCPUs (AMD EPYC)."]}}